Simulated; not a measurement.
{"formula": "Y2GeTe4", "space_group": "C2/m", "property": "spin–orbit splittings at the band edges", "method": {"name": "r²SCAN with spin–orbit coupling", "program": "dft", "known_error": "In our tests on 11 semiconductors with no atom heavier than tellurium, r²SCAN's split-off energies were typically 5% under the measured ones (in Carrier and Wei, arXiv:cond-mat/0403409), while its gaps are usually too narrow, and its spin splittings have had only one test against measurement (Sakano et al., arXiv:1205.3005)."}, "notes": ["The bands, and so the gap, were made self-consistent with spin–orbit coupling, with no atom moved.", "The crystal has an inversion, which with time reversal keeps every level twofold, so no band's spins are split.", "Coordinates of k are in the reciprocal axes of the conventional cell.", "The remaining notes are on the crystal's structure and ground state.", "Without spin–orbit coupling, a narrow gap in r²SCAN+rVV10 of a compound of Sb, Te, Hg or Tl can be too wide as well as too narrow.", "With spin–orbit coupling a gap in r²SCAN+rVV10 is usually too narrow, so it needn't be nearer the real one than the gap without."], "structure": {"cell": {"a": 15.7, "b": 4.319, "c": 7.574, "beta": 117.35}, "sites": [["Y", "4i", 0.2629, 0, 0.2776], ["Ge", "2a", 0, 0, 0], ["Te", "4i", 0.1155, 0, 0.4425], ["Te", "4i", 0.371, 0, 0.0257]], "relaxed_in": "r²SCAN+rVV10", "starting_structure": "a calculated one from the Alexandria database"}, "values": {"r²SCAN_gap_without_the_coupling_eV": 0.98, "r²SCAN_gap_with_the_coupling_eV": 0.87, "valence_top_at": "zone-boundary point k = (1, 0, 0)", "conduction_bottom_at": "zone-boundary point k = (0.5, 0.5, −0.5)", "valence_spin_splitting_meV": 0, "valence_spin_splitting_coefficient_α_eV_Å": 0, "conduction_spin_splitting_meV": 0, "conduction_spin_splitting_coefficient_α_eV_Å": 0}, "ground_state": {"method": "r²SCAN+rVV10", "program": "dft", "energy_above_hull_meV_per_atom": 72, "magnetic_order": "none"}, "notes_on_the_results": {"notes": ["Without the coupling, neither edge is a threefold level that lies clear of the other bands, so no split-off energy is given."]}, "run_times": {"this_property": ["r²SCAN single point, 2 runs (7 atoms): 7 s (48 k-points) and 13 s (200 k-points) on 4 vCPUs (AMD EPYC).", "r²SCAN single point with band energies, 3 runs (7 atoms, 48 k-points): from 9 s (bands at 15 k-points) to 17 s (bands at 38 k-points) on 4 vCPUs (AMD EPYC), summing to 39 s.", "r²SCAN+SOC single point with band energies (7 atoms, 48 k-points, with a search for the band edges over many further k-points): 15 s on 16 vCPUs (AMD EPYC).", "Together these used 7.9 vCPU-minutes."]}}